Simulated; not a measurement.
{"material": "amorphous Si₉₂B₈ oxide", "family": "silicate glasses and oxynitrides", "design": {"base": "Si", "second": "B", "second_percent": 8, "third": null, "third_percent": 0, "fourth": null, "fourth_percent": 0, "nitrogen": 0}, "nominal_atomic_percent": {"B": 2.7, "O": 66.22, "Si": 31.08}, "method": "One cell of this glass, which learned potentials quenched from the melt and DFT then relaxed. One cell's values scatter about the glass's. Springs kept the hot anions from pairing. So fast a quench leaves more disorder than a real glass has, and the composition may really crystallise or unmix. VASP then calculated the cells in r²SCAN+rVV10 at one k-point, without spin. A cell counts as relaxed if no force is over 0.15 eV/Å. A learned potential proposes how the ions follow a strain or a field, and directions in which it slides are pinned. That can leave one cell's modulus a fifth too high. The moduli are Voigt's averages, an upper bound. Neighbours are counted within 1.32 times the cation's usual distance to its three nearest anions, and their means are over the cations. The mean bond length averages each kind of bond's median. The formation energy is from the elements' crystals and molecules, whose runs had their own cutoff and k-meshes, with no correction. The electrons' responses are plain r²SCAN's. The spectrum is of independent electrons on a finer mesh, with the empty bands raised by HSE06's shift. Tauc's line is fitted where α is 30,000 to 200,000 per cm, and no gap is given where it ends well below the cells' lowest transitions. The index is at 633 nm, from ε∞ in a finite field, with that spectrum's dispersion.", "check_against_measurements": {"summary": "Against measurements on dense films and bulk glasses of oxides and oxynitrides, this method's mean error, and its root-mean-square error in a change, were: density 1% low and 5% (45 cases); Young's modulus 18% low and 21% (29 cases); index 1% high and 3% (34 cases); dielectric constant κ 3% low and 37% (76 cases); Tauc gap 13% low and 23% (31 cases, and 1 with no value). Over amorphous materials of all sorts, they were 1% high and 2% for 50 bond lengths, and 1% high and 13% for 53 coordination numbers. No formation energy or thermal conductivity was compared.", "properties": {"density": {"bar": "met", "least_change_taken_as_resolved": "12%"}, "Young's modulus": {"bar": "missed, with an error in a change of 21% (23% among films), against a bar of 11% and 64% for predicting no change", "least_change_taken_as_resolved": "26%"}, "refractive index": {"bar": "missed, with an error in a change of 4.1% among films, against a bar of 3.5% and 19% for predicting no change", "least_change_taken_as_resolved": "7%"}, "dielectric constant κ": {"bar": "missed, with an error in a change of 37% (45% among films), against a bar of 15% and 90% for predicting no change", "least_change_taken_as_resolved": "57%"}, "Tauc gap": {"bar": "missed, with an error in a change of 23%, against a bar of 9% and 39% for predicting no change", "least_change_taken_as_resolved": "26%"}, "mean bond length": {"bar": "missed, with an error in a change of 2.7% among films, against a bar of 2% and 22% for predicting no change", "least_change_taken_as_resolved": "4%"}, "mean coordination number": {"bar": "missed, with an error in a change of 13% (15% among films), against a bar of 10% and 69% for predicting no change", "least_change_taken_as_resolved": "17%"}}}, "atoms_in_the_cell": {"B": 2, "O": 65, "Si": 31}, "density_g_per_cm3": 2.117, "youngs_modulus_gpa": 62.015, "mean_coordination": 3.939, "mean_bond_length_angstrom": 1.607, "formation_energy_ev_per_atom": -2.978, "static_dielectric_constant": 3.592, "refractive_index": 1.444, "tauc_gap_ev": 8.491, "bulk_modulus_gpa": 42.53, "shear_modulus_gpa": 24.668, "electronic_dielectric_constant": 2.064, "hse06_gap_between_levels_at_gamma_ev": 7.495, "failures": [], "structure_from_the_learned_potential": {"cubic_cell_side_angstrom": 11.484, "positions_angstrom": {"B": [[6.208, 2.468, 3.758], [10.871, 2.021, 1.381]], "O": [[7.382, 9.984, 7.454], [6.787, 2.403, 10.142], [10.002, 0.953, 4.527], [5.819, 5.583, 3.116], [1.269, 8.965, 4.634], [10.049, 1.653, 10.06], [1.008, 1.712, 9.316], [6.581, 1.16, 3.662], [7.046, 0.828, 6.418], [5.544, 8.025, 3.694], [10.433, 7.651, 4.97], [10.216, 6.055, 9.854], [0.086, 3.886, 10.531], [0.399, 9.216, 10.259], [6.484, 0.974, 1.038], [8.027, 6.128, 11.229], [5.863, 10.181, 5.229], [6.35, 4.839, 9.484], [4.927, 6.283, 5.575], [9.695, 8.189, 11.331], [2.677, 10.901, 5.803], [0.209, 2.964, 4.979], [2.742, 6.283, 7.115], [7.36, 7.966, 9.043], [2.847, 10.392, 9.984], [6.0, 2.906, 7.651], [2.02, 8.353, 8.483], [9.438, 5.594, 6.468], [10.548, 9.998, 3.659], [11.44, 7.752, 2.639], [0.394, 1.802, 0.459], [6.124, 4.717, 0.601], [0.949, 10.795, 8.222], [3.669, 9.785, 3.729], [11.236, 1.195, 6.9], [8.437, 11.228, 2.633], [11.133, 5.156, 3.39], [10.345, 5.963, 1.016], [3.534, 8.451, 5.965], [5.804, 3.081, 2.628], [8.364, 3.823, 8.344], [8.455, 10.434, 5.146], [1.467, 5.883, 1.65], [5.575, 6.955, 10.598], [3.818, 4.57, 1.661], [2.36, 1.414, 7.292], [4.29, 11.141, 7.924], [4.547, 1.383, 5.968], [9.167, 8.069, 7.143], [9.43, 2.955, 6.187], [5.212, 9.351, 9.667], [3.346, 6.361, 3.484], [5.003, 7.376, 7.962], [9.446, 9.638, 9.164], [1.248, 5.848, 9.194], [10.224, 10.783, 11.411], [5.961, 10.358, 2.554], [11.134, 2.704, 2.508], [9.599, 1.567, 1.089], [1.956, 3.994, 3.375], [6.241, 3.034, 5.004], [7.95, 0.201, 10.682], [5.183, 0.332, 10.325], [10.92, 4.222, 8.056], [0.135, 7.009, 7.167]], "Si": [[11.438, 6.209, 2.172], [6.545, 0.987, 10.896], [7.156, 10.742, 6.046], [5.757, 7.9, 9.288], [4.37, 10.694, 9.48], [0.968, 0.908, 7.918], [6.53, 5.667, 10.86], [10.173, 7.048, 6.44], [11.367, 5.013, 9.403], [6.889, 3.444, 8.893], [5.398, 4.496, 2.0], [4.071, 7.101, 6.68], [5.281, 9.606, 3.809], [6.885, 0.194, 2.397], [0.029, 2.277, 10.431], [9.504, 4.168, 7.252], [11.299, 8.609, 4.0], [9.366, 11.051, 3.967], [2.737, 9.496, 5.025], [1.561, 9.705, 9.255], [3.504, 0.44, 6.734], [0.371, 3.697, 3.557], [9.555, 6.586, 11.236], [1.522, 6.887, 7.985], [9.412, 0.67, 11.192], [5.989, 2.049, 6.282], [4.899, 6.578, 3.98], [8.35, 8.931, 8.207], [2.641, 5.217, 2.546], [10.591, 1.972, 5.635], [10.303, 9.442, 10.527]]}}, "structure_relaxed_by_dft": {"cubic_cell_side_angstrom": 11.486, "positions_angstrom": {"B": [[6.229, 2.467, 3.757], [10.867, 2.027, 1.383]], "O": [[7.383, 9.981, 7.454], [6.796, 2.408, 10.145], [9.995, 0.955, 4.528], [5.821, 5.579, 3.12], [1.274, 8.957, 4.641], [10.049, 1.656, 10.059], [1.006, 1.697, 9.32], [6.611, 1.159, 3.662], [7.041, 0.827, 6.428], [5.546, 8.027, 3.697], [10.44, 7.657, 4.975], [10.225, 6.056, 9.846], [0.085, 3.882, 10.533], [0.396, 9.221, 10.257], [6.495, 0.969, 1.038], [8.034, 6.113, 11.222], [5.856, 10.188, 5.234], [6.334, 4.843, 9.488], [4.944, 6.285, 5.583], [9.688, 8.188, 11.323], [2.68, 10.899, 5.807], [0.189, 2.97, 4.984], [2.739, 6.282, 7.1], [7.364, 7.965, 9.043], [2.847, 10.395, 9.978], [6.002, 2.908, 7.654], [2.017, 8.35, 8.479], [9.44, 5.596, 6.471], [10.56, 10.003, 3.67], [11.442, 7.757, 2.637], [0.39, 1.795, 0.462], [6.121, 4.728, 0.604], [0.945, 10.79, 8.213], [3.671, 9.789, 3.729], [11.227, 1.195, 6.903], [8.455, 11.223, 2.624], [11.132, 5.168, 3.394], [10.357, 5.965, 1.006], [3.547, 8.455, 5.968], [5.825, 3.077, 2.622], [8.361, 3.84, 8.356], [8.45, 10.439, 5.142], [1.471, 5.882, 1.654], [5.581, 6.966, 10.609], [3.818, 4.557, 1.68], [2.352, 1.415, 7.287], [4.291, 11.156, 7.922], [4.546, 1.389, 5.963], [9.178, 8.072, 7.153], [9.415, 2.953, 6.198], [5.222, 9.365, 9.657], [3.35, 6.36, 3.498], [4.995, 7.376, 7.975], [9.445, 9.652, 9.167], [1.257, 5.839, 9.193], [10.221, 10.787, 11.415], [5.975, 10.361, 2.562], [11.131, 2.723, 2.502], [9.591, 1.574, 1.083], [1.948, 4.0, 3.389], [6.254, 3.034, 5.005], [7.947, 0.2, 10.676], [5.18, 0.341, 10.325], [10.921, 4.213, 8.057], [0.133, 7.001, 7.172]], "Si": [[11.442, 6.213, 2.17], [6.544, 0.992, 10.897], [7.154, 10.743, 6.049], [5.759, 7.907, 9.294], [4.371, 10.704, 9.478], [0.962, 0.904, 7.914], [6.528, 5.67, 10.863], [10.175, 7.05, 6.441], [11.375, 5.007, 9.402], [6.885, 3.452, 8.897], [5.403, 4.489, 2.004], [4.076, 7.1, 6.684], [5.284, 9.61, 3.811], [6.902, 0.191, 2.396], [0.033, 2.273, 10.435], [9.5, 4.171, 7.259], [11.307, 8.611, 4.002], [9.37, 11.05, 3.967], [2.741, 9.494, 5.027], [1.56, 9.703, 9.25], [3.502, 0.446, 6.73], [0.361, 3.703, 3.563], [9.559, 6.582, 11.23], [1.524, 6.882, 7.982], [9.407, 0.672, 11.19], [5.989, 2.052, 6.284], [4.907, 6.577, 3.986], [8.353, 8.934, 8.21], [2.643, 5.217, 2.558], [10.577, 1.973, 5.641], [10.302, 9.445, 10.53]]}}, "run_times": ["melt and quench on the learned potential PET-MAD-S 1.6 (with VASP's single points, to correct its pressure), 4 runs (98 to 100 atoms): 3,069 to 5,239 s each on 4 vCPUs (AMD EPYC, Intel Xeon).", "r²SCAN+rVV10 relaxation in VASP, 6 runs (98 to 101 atoms): 222 to 827 s each on 16 vCPUs (AMD EPYC, Intel Xeon).", "r²SCAN response to a field in VASP, 3 runs (98 to 101 atoms): 1,508 to 1,737 s each on 16 vCPUs (AMD EPYC).", "r²SCAN response to a field in VASP (again, by damped steps, as the Born charges had missed their sum rule), 2 runs (98 to 100 atoms): 2,055 to 2,941 s each on 16 vCPUs (AMD EPYC).", "r²SCAN+rVV10 force constants in VASP, 3 runs (98 to 101 atoms): 495 to 812 s each on 16 vCPUs (AMD EPYC, Intel Xeon).", "r²SCAN+rVV10 elastic constants in VASP, 5 runs (98 to 101 atoms): 602 to 1,270 s each on 16 vCPUs (AMD EPYC, Intel Xeon).", "HSE06 levels in VASP, 3 runs (98 to 101 atoms): 121 to 151 s each on 16 vCPUs (Intel Xeon).", "r²SCAN optical spectrum in VASP, 3 runs (98 to 101 atoms): 344 to 772 s each on 16 vCPUs (AMD EPYC, Intel Xeon).", "melt and quench on the learned potential PET-MAD-S 1.6, 2 runs (101 atoms): 8,902 to 8,939 s each on 4 vCPUs (AMD EPYC)."]}